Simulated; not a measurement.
{"formula": "Ca2LaNbO6", "space_group": "Pc", "property": "point defect", "of": {"defect": "Ca on La's site"}, "method": {"name": "HSE06 supercell at one k-point, with the atoms held where r²SCAN left them after a search in PBEsol, and corrected for its size", "program": "VASP 6.6.1, with our DFT code for the band gap and the permittivities, and pydefect 0.10.1 for the correction", "known_error": "This sort of defect wasn't checked systematically, but donors' levels deeper than 0.1 eV were 0.3 eV from measured ones on average, and anion vacancies' 0.5 eV; it binds localised holes less deeply than our study in r²SCAN, by up to 2 eV in the widest gaps."}, "notes": ["Charges from +1 to −1 were calculated, in a supercell of 80 atoms whose images lie 11.3 Å apart. There, at one mean-value k-point, away from Γ, VASP relaxed ten defect structures with PBEsol, and then, with r²SCAN, the best at each charge that the defect held. A relaxation stops, often at its first step in the second functional, once it is predicted to gain under 4 meV more in the first or 8 meV in the second, and that gain is counted. One that runs out of steps may have up to 50 meV left. The size correction (after Kumagai and Oba) uses a static permittivity of 25 to 46 by axis.", "This Ca has no valence electron left to give once the defect's charge is −1, so at +1 the further holes are on the host's atoms. Only the nearest neighbours are listed, so longer bonds may be left out.", "In such a compound of Nb, HSE06's gap may be too wide as well as too narrow, and the levels' depths err with it.", "The remaining notes are on the crystal's structure and ground state.", "In a wide-gap oxide of Ti, V, Nb, Ta, Mo or W, the gap in r²SCAN is typically 0 to 15% below the measured edge of absorption, by our tests."], "caution": "Some of these results are doubtful; see the notes after them.", "structure": {"cell": {"a": 5.658, "b": 5.903, "c": 9.924, "beta": 124.66}, "sites": [["Ca", "2a", 0, 0.1942, 0], ["Ca", "2a", 0.2284, 0.2478, 0.7461], ["La", "2a", 0.461, 0.3036, 0.4913], ["Nb", "2a", 0.7265, 0.2474, 0.2437], ["O", "2a", 0.0674, 0.0676, 0.2998], ["O", "2a", 0.3893, 0.4273, 0.1934], ["O", "2a", 0.4823, 0.0314, 0.6762], ["O", "2a", 0.617, 0.2978, 0.0165], ["O", "2a", 0.8454, 0.1949, 0.4751], ["O", "2a", 0.9694, 0.4706, 0.8139]], "relaxed_in": "r²SCAN", "starting_structure": "a guess, made by putting other elements into another crystal's structure, and relaxing or resizing it with learned potentials"}, "values": {"host_band_gap_eV": 5.1, "stable_charges": [1, -1], "further_charges_may_be_stable": true, "transition_levels": [{"charges": "+1/-1", "above_valence_band_eV": 0.82, "below_conduction_band_eV": 4.28}]}, "ground_state": {"method": "r²SCAN", "program": "our DFT code", "energy_above_hull_meV_per_atom": 0, "magnetic_order": "none"}, "notes_on_the_results": {"notes": ["VASP then ran HSE06 on three of the defect's structures and on the perfect cell, with the atoms held. Those are the states that were stable in r²SCAN or might become so, and the hybrid hasn't tested any other charge. The valence-band top is the perfect cell's highest level, moved by r²SCAN's step from its k-point to the true top, and the gap of 5.1 eV is HSE06's by our DFT code.", "As the Fermi level rises through the gap, the defect's charge goes from +1 to −1. (+1/−1) lies 0.82 eV above the valence-band top and 4.28 eV below the conduction-band bottom. It takes more than one electron at once, but there the charge 0 lies 0.06 eV higher, so near that a negative U isn't shown.", "Counting from the valence-band top, the study from r²SCAN's energies, in the same gap, has (+1/0) unsettled at 0.30 eV; (0/−1) at 1.02 eV. That study's energy at a charge of 0 isn't plain r²SCAN's, whose self-interaction tends to spread a carrier. The trapped hole's energy is taken from its orbital, as calculated in the same structure without that carrier.", "At a charge of −1, it has 7 O at 2.30 to 2.94 Å, where La had 7 O at 2.36 to 2.84 Å. At a charge of +1, it has 7 O at 2.26 to 2.61 Å, where La had 7 O at 2.36 to 2.84 Å, and lies 0.5 Å off the site, and one O atom has moved 1.0 Å off its site, and two O have formed a bond of 1.52 Å.", "With self-interaction taken out, the study in r²SCAN traps a hole 1.02 eV from the valence-band top, at a charge of 0. Methods can differ by half an eV or more on such a carrier, even on one structure."]}, "run_times": {"this_property": ["Our DFT code, r²SCAN single point (20 atoms, 36 k-points): 14 s on 4 vCPUs (AMD EPYC).", "Our DFT code, HSE06 single point with band energies (20 atoms, 24 k-points, bands at 3 k-points): 99 s on 16 vCPUs (AMD EPYC).", "Our DFT code, r²SCAN single point with band energies (20 atoms, 80 k-points, bands at 4 k-points): 27 s on 4 vCPUs (AMD EPYC).", "Our DFT code, r²SCAN DFPT Γ-point phonons, permittivity and Born charges with their ground state (20 atoms, 36 k-points, further k-points of its own for the field's response): 48 s on 16 vCPUs (AMD EPYC).", "pydefect, finite-size charge corrections, 22 runs: 2 to 5 s each on 4 vCPUs (AMD EPYC), summing to 74 s.", "Its runs, timed or not, include those on the perfect crystal, and the semilocal search for the defect's structures."]}}